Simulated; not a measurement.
{"formula": "LaNiIrSnP", "space_group": "P4/nmm", "property": "relaxed structure and formation energy", "method": {"name": "r²SCAN", "program": "dft", "known_error": "On compounds other than oxides and halides in our tests, it missed measured formation enthalpies by 0.06 eV per atom and volumes by 1.6% on average. Its competing phases and elements may have used any of our builds. Put on one zero, their energies agreed within 0.13 meV per atom in nine of ten, but about one magnetic run in fifty ended in another state."}, "notes": ["A learned potential took the relaxation's first steps, and DFT finished it. No distortion of lower symmetry was looked for, except any that an order of spins or orbitals brings, so the crystal may be unstable against one.", "The values with spin–orbit coupling rest on a further run, with no atom moved. All the others leave it out.", "The hull is built from a list of measured and predicted phases of these elements, in the same method. Most of those were relaxed by a learned potential and then loosely by DFT, which in a few left the potential's cell as it was.", "In our tests the cohesive energies of 22 transition metals missed by 0.4 eV per atom on average, and a compound carries its elements' errors in proportion.", "The states at the Fermi level are averaged over about 0.1 eV.", "Our list of phases has no other structure of this formula, so none was compared.", "r²SCAN puts grey tin, the reference for Sn, about 0.1 eV per atom too far below white tin, the metal (against the real difference in Mehl et al., arXiv:2010.07168). So a metal's formation energy can be about 0.1 eV too high for each Sn atom, as our fit to measured intermetallics also finds, with a wide scatter. That changes its energy above the hull only where elemental Sn is a competing phase."], "values": {"formation_energy_eV_per_atom": -0.836, "energy_above_hull_meV_per_atom": 80, "cohesive_energy_eV_per_atom": 5.31, "band_gap_eV": 0.0, "states_at_fermi_level_per_eV_per_atom": 0.56, "unenhanced_sommerfeld_coefficient_mJ_per_K2_per_mol_of_atoms": 1.32, "density_g_per_cm3": 9.59, "volume_Å3_per_atom": 18.67, "magnetic_order": "none", "formation_energy_with_spin_orbit_eV_per_atom": -0.829, "band_gap_with_spin_orbit_eV": 0.0, "states_at_fermi_level_with_spin_orbit_per_eV_per_atom": 0.53, "dimensions_of_bonding": 3, "is_polar": false, "nearest_neighbours_Å": {"Ni–P": 2.32, "Ir–Sn": 2.63, "La–Ni": 3.07}, "neighbours": {"La": "5 Ni (1 at 3.07 and 4 at 3.38 Å), 4 P at 3.12 Å, 4 Sn at 3.31 Å and 4 Ir at 3.47 Å", "Ni": "4 P at 2.32 Å, 1 Sn at 2.64 Å and 5 La (1 at 3.07 and 4 at 3.38 Å)", "Ir": "4 Sn at 2.63 Å, 4 Ir at 3.07 Å and 4 La at 3.47 Å", "Sn": "4 Ir at 2.63 Å, 1 Ni at 2.64 Å and 4 La at 3.31 Å", "P": "4 Ni at 2.32 Å and 4 La at 3.12 Å [PNi₄La₄ triangular dodecahedron]"}, "shortest_distances_of_other_pairs_Å": {"Ni–Ni": 3.49}, "lowest_mixture_of_other_formulas": [{"formula": "La2Ir3Sn5", "space_group": "Cmc2_1", "share_of_atoms": 0.4, "formation_energy_eV_per_atom": -0.696, "structure_is_from": "Alexandria"}, {"formula": "LaNi5P3", "space_group": "Cmcm", "share_of_atoms": 0.36, "formation_energy_eV_per_atom": -0.864, "structure_is_from": "the Materials Project"}, {"formula": "LaIrP", "space_group": "P2_13", "share_of_atoms": 0.24, "formation_energy_eV_per_atom": -1.361, "structure_is_from": "Alexandria"}], "energy_above_that_mixture_meV_per_atom": 80}, "structure": {"origin_choice": 2, "cell": {"a": 4.344, "c": 9.898}, "sites": [["La", "2c", 0.25, 0.25, 0.2735], ["Ni", "2c", 0.25, 0.25, 0.5838], ["Ir", "2a", 0.75, 0.25, 0], ["Sn", "2c", 0.25, 0.25, 0.8503], ["P", "2b", 0.75, 0.25, 0.5]], "relaxed_in": "r²SCAN", "before_relaxation": {"source": "a calculated one from the Open Quantum Materials Database", "space_group": "P4/nmm", "origin_choice": 2, "cell": {"a": 4.357, "c": 9.935}, "sites": [["La", "2c", 0.25, 0.25, 0.275], ["Ni", "2c", 0.25, 0.25, 0.5849], ["Ir", "2a", 0.75, 0.25, 0], ["Sn", "2c", 0.25, 0.25, 0.8484], ["P", "2b", 0.75, 0.25, 0.5]]}}, "notes_on_the_results": {"notes": ["Through its 4 P, La shares a face with 1 Ni, edges with 4 La and 4 Ni, and corners with 4 La (La–P–La 88°) and 4 Ni. Through its 4 P, Ni shares a face with 1 La, edges with 4 La and 4 Ni, and corners with 4 La and 4 Ni (Ni–P–Ni 138°). That count leaves out Ir and Sn.", "The formation energy is relative to double hcp La, ferromagnetic fcc Ni, fcc Ir, grey Sn and black P (measured enthalpies usually start from red P or else from white P, which lies higher).", "No lower state came from starting with parallel or opposed spins."]}, "run_times": {"relaxation_and_ground_state": ["The learned potential PET-OMat, first guess at the structure, which DFT may not use (10 atoms): 7 s on 4 vCPUs (AMD EPYC).", "r²SCAN single point, 8 runs (10 atoms): from 8 s (196 k-points, light settings) to 36 s (486 k-points) on 4 vCPUs (Intel Xeon), summing to 2.9 min.", "r²SCAN single point, 4 runs (20 atoms, spin-polarised, light settings): from 8 s (96 k-points) to 16 s (98 k-points) on 16 vCPUs, summing to 43 s.", "r²SCAN relaxation (10 atoms, 196 k-points, 6 steps): 28 s on 4 vCPUs (Intel Xeon).", "r²SCAN single point with band energies (10 atoms, 256 k-points, bands at 126 k-points): 12 s on 16 vCPUs (Intel Xeon).", "r²SCAN single point with density of states (10 atoms, 147 k-points, 1,176-point k-mesh for the density of states): 13 s on 4 vCPUs (Intel Xeon).", "r²SCAN+SOC single point with density of states (10 atoms, 147 k-points, 1,176-point k-mesh for the density of states): 26 s on 16 vCPUs (AMD EPYC).", "Together these used 36 vCPU-minutes."]}}